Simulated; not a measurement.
{"formula": "SrLa2Rh", "space_group": "P6_3/mmc", "property": "plasma frequency and Fermi velocity", "method": {"name": "r²SCAN", "program": "The DFT code and BoltzTraP2 26.3.1", "known_error": "In our tests on 28 metals, its plasma frequencies missed the measured ones by 13% in the median and were mostly too high, most of all in the magnets Fe and FeSn, at 1.7 and 2.6 times the measured."}, "notes": ["BoltzTraP2 interpolated the bands from 2387 irreducible k-points. The sums over the Fermi surface are at 300 K, without spin–orbit coupling. The plasma frequency is Drude's, unscreened. All electrons are taken to have one mean free path λ, which isn't calculated. Correlations that make electrons heavier are left out.", "These are the figures of the magnetic order that is given, and can change much with that order.", "The remaining notes are on the crystal's structure and ground state.", "r²SCAN can give a metal moments that are too large, or that the real one lacks, and can choose the wrong order."], "values": {"plasma_frequency_eV": 2.35, "rms_fermi_velocity_1e5_m_per_s": 3.37, "resistivity_times_mean_free_path_1e-16_ohm_m2": 31.5, "lowest_plasma_frequency_eV": 2.22, "highest_plasma_frequency_eV": 2.41, "resistivity_times_mean_free_path_along_best_axis_1e-16_ohm_m2": 30.6, "resistivity_times_mean_free_path_along_worst_axis_1e-16_ohm_m2": 33.3, "spin_polarisation_of_current_percent": 0}, "structure": {"cell": {"a": 4.201, "c": 20.623}, "sites": [["Sr", "2c", "1/3", "2/3", 0.25], ["La", "4f", "1/3", "2/3", 0.5742], ["Rh", "2a", 0, 0, 0]], "relaxed_in": "r²SCAN", "starting_structure": "a calculated one from the Alexandria database"}, "ground_state": {"method": "r²SCAN", "program": "dft", "energy_above_hull_meV_per_atom": null, "magnetic_order": "ferromagnetic", "kind_of_order_is_decided_in_this_method": false}, "notes_on_the_results": {"notes": ["The plasma frequency is 2.41 eV in the ab plane and 2.22 along c, with a root mean square of 2.35.", "The resistivity times λ is 30.6 × 10⁻¹⁶ Ω m² in the ab plane and 33.3 along c, with a harmonic mean of 31.5.", "The mean plasma frequency is 1.66 eV for the majority spin and 1.66 eV for the minority spin, which add in squares. In these sums the two spins have 0.42 and 0.31 states per eV and atom, with root-mean-square velocities of 3.14 and 3.66 × 10⁵ m/s. With one relaxation time, the current's spin polarisation is 0%."]}, "run_times": {"this_property": ["r²SCAN single point with band energies, 14 runs (8 atoms, 432 k-points, spin-polarised): from 40 s (bands at 32 k-points) to 2.1 min (bands at 795 k-points) on 16 vCPUs (Intel Xeon), summing to 20 min.", "BoltzTraP2, band interpolation and Boltzmann transport, 6 runs (8 atoms): from 4 s (14 bands, 32 irreducible k-points) to 59 s (18 bands, 2,387 irreducible k-points) on 4 vCPUs (AMD EPYC), summing to 89 s.", "Together these used 5.5 vCPU-hours."]}}